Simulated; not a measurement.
{"formula": "Ga2Te2Se", "space_group": "Cc", "property": "electronic permittivity and Born charges", "method": {"name": "HSE06 perturbation theory, with the ions held, on the structure from r²SCAN+rVV10", "program": "dft", "known_error": "In our tests of HSE06 on 19 crystals without moments, the electronic permittivity was typically 2% from the measured one, and at worst 35% too low."}, "notes": ["The indices and the reflectance, at normal incidence, hold well below the gap and above the vibrations, and the polarisability is by Clausius and Mossotti's relation. A single permittivity is a mean over directions, and the single index and the reflectance follow from the mean electronic permittivity. The principal indices are listed lowest first, and the birefringence is their spread.", "Tensors have x along a and y in the plane of a and b, and a Born tensor is that of the atom at its site's listed position, with a row for each direction of the field. An element's sites are numbered in the structure's order.", "The structure's stability wasn't tested in HSE06.", "The values leave out spin–orbit coupling.", "The remaining notes are on the crystal's structure and ground state.", "Without spin–orbit coupling, a narrow gap in r²SCAN+rVV10 of a compound of Sb, Te, Hg or Tl can be too wide as well as too narrow."], "caution": "Some of these results are doubtful; see the notes after them.", "values": {"electronic_permittivity": 8.07, "refractive_index": 2.84, "principal_refractive_indices": [2.779, 2.827, 2.917], "birefringence": 0.138, "reflectance_below_the_gap": 0.23, "electronic_polarisability_Å3_per_formula_unit": 24.6, "electronic_permittivity_tensor": [[7.73, 0, 0.1], [0, 7.99, 0], [0.1, 0, 8.5]], "born_charges_e": [{"site": "Ga1", "mean": 2.63, "tensor": [[2.53, 0.38, 0.13], [-0.65, 2.66, 0.29], [-0.31, 0.16, 2.7]]}, {"site": "Ga2", "mean": 2.57, "tensor": [[2.48, 0.49, -0.27], [-0.6, 2.57, -0.04], [0.03, 0.46, 2.65]]}, {"site": "Te1", "mean": -1.61, "tensor": [[-1.03, -0.55, 0.5], [-0.44, -1.9, -0.06], [0.32, -0.18, -1.91]]}, {"site": "Te2", "mean": -1.48, "tensor": [[-1.39, -0.46, -0.24], [-0.39, -2.02, 0.01], [-0.13, -0.03, -1.02]]}, {"site": "Se", "mean": -2.11, "tensor": [[-2.59, 0.15, -0.12], [0.02, -1.32, 0.52], [0.09, 0.62, -2.41]]}]}, "structure": {"cell": {"a": 12.217, "b": 7.265, "c": 7.649, "beta": 120.12}, "sites": [["Ga", "4a", 0, 0.0576, 0], ["Ga", "4a", 0.1741, 0.4068, 0.5036], ["Te", "4a", 0.0266, 0.4117, 0.1082], ["Te", "4a", 0.2167, 0.0955, 0.6778], ["Se", "4a", 0.3695, 0.4128, 0.1265]], "relaxed_in": "r²SCAN+rVV10", "starting_structure": "a calculated one from the Open Quantum Materials Database"}, "ground_state": {"method": "r²SCAN+rVV10", "program": "dft", "energy_above_hull_meV_per_atom": 30, "magnetic_order": "none"}, "notes_on_the_results": {"notes": ["The DFT code puts the error of ε∞ from its k-points at 0.35, or 4.3% of its mean, which is within the 5% that we allow.", "Where the gap without exact exchange is narrow or closed, as it is here, HSE06's electronic permittivity can be far off.", "The remaining notes are on the crystal's structure and ground state.", "Another structure of this formula, one from OQMD in space group Cc too but with its atoms arranged differently, lies 15 meV per atom below the crystal."]}, "run_times": {"this_property": ["HSE06 single point (10 atoms, 3×3×3 k-mesh): 29 s on 16 vCPUs (Intel Xeon).", "HSE06 DFPT permittivity and Born charges with their ground state (10 atoms, 3×3×3 k-mesh, 6×6×6 k-mesh for the field's response in a reduced basis, 2×2×2 k-mesh for the exact exchange in that response): 27 min on 32 vCPUs (Intel Xeon).", "Together these used 14 vCPU-hours."]}}